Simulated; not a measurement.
{"series": "Ru(C2H5)(CO)2* → Ru(CO)2* + C2H5*, on the clean faces of conductors", "what_changes": "the face", "about": "These values are gathered from the members' own records, and the series may have further members that aren't given here. A pair of members is compared in the methods that have both. The methods disagree on it if two put it in opposite orders, each by more than any stated margin, and it's otherwise too close to tell if one is within that margin. Signs are counted likewise. A percentage is null where the mean size is within the margin. Agreement between methods doesn't show that they're right.", "quantities": [{"quantity": "the reaction's energy, in eV", "methods_and_checks": ["Plane-wave PAW DFT. rev-vdW-DF2 made the structures and vibrations, from starts that learned potentials proposed, and r²SCAN+rVV10, optB88-vdW and RPBE are single points on those structures. optB88-vdW is close kin to rev-vdW-DF2, so their agreement shows little, and RPBE has no dispersion, so it binds large fragments too weakly. A star marks what is adsorbed. Each fragment is alone in its cell on a clean face, where a film that grows is crowded and rough. Energies are electronic, with no zero-point energy unless they say so. Against 9 binding energies of H, O and small molecules on Ru, Rh and Ir, derived from measurements, the mean absolute error was 0.33 eV (29% of the mean size) in rev-vdW-DF2, 0.49 (43%) in r²SCAN+rVV10, 0.33 (29%) in optB88-vdW and 0.29 (25%) in RPBE. In rev-vdW-DF2, all of them were too strong. RPBE's error is mostly that of NH₃ and two alkanes, which it binds too weakly or not at all. In rev-vdW-DF2, 7 differences between them of over 0.2 eV (0.61 on average) were 25% off, and 100% had the right sign. So rev-vdW-DF2 missed our pass mark (0.2 eV and 25%, with differences under 50% off and 85% right in sign). Trends between faces are barely tested. No measured case had a halogen, a precursor or a large ligand, or was on Mo or a compound. In all 26 whole reactions that were checked against tabulated enthalpies (of metal halides, carbonyls and RuO₄), all four methods put the way from the gaseous precursor to the film too far uphill, by a mean 1.6 to 1.9 eV a molecule (47% to 57% of the mean size). Their spread doesn't show this error, and how it's shared among the steps is unknown."], "members": [{"member": "Ru(0001)", "note": "Ru(CO)2* has a ligand that touches its Ru only by another atom than the usual C, which is 2.55 Å away.", "rev-vdW-DF2": -0.02, "r²SCAN+rVV10": -0.12, "optB88-vdW": 0.16, "RPBE": 0.5}, {"member": "Ru(10-11)", "rev-vdW-DF2": -0.23, "r²SCAN+rVV10": -0.28, "optB88-vdW": -0.12, "RPBE": -0.01}, {"member": "Ru(10-15)", "rev-vdW-DF2": -0.11, "r²SCAN+rVV10": -0.08, "optB88-vdW": -0.07, "RPBE": -0.38}], "agreement": {"margin": 0.05, "all methods but RPBE": {"on_each_member's_sign": {"agree": 2, "disagree": 1}, "on_each_pair's_order": {"agree": 1, "disagree": 0, "too_close_to_tell": 2}}, "all methods": {"on_each_member's_sign": {"agree": 1, "disagree": 1, "too_close_to_tell": 1}, "on_each_pair's_order": {"agree": 1, "disagree": 1, "too_close_to_tell": 1}}, "r²SCAN+rVV10 against rev-vdW-DF2": {"on_each_member's_sign": {"agree": 2, "disagree": 0, "too_close_to_tell": 1}, "on_each_pair's_order": {"agree": 2, "disagree": 0, "too_close_to_tell": 1}, "mean_difference": -0.04, "mean_absolute_difference_as_percent_of_the_mean_size": 50.0, "mean_absolute_difference_in_changes_between_members_as_percent_of_their_mean_size": 61.9}, "optB88-vdW against rev-vdW-DF2": {"on_each_member's_sign": {"agree": 2, "disagree": 0, "too_close_to_tell": 1}, "on_each_pair's_order": {"agree": 2, "disagree": 0, "too_close_to_tell": 1}, "mean_difference": 0.11, "mean_absolute_difference_as_percent_of_the_mean_size": 91.7, "mean_absolute_difference_in_changes_between_members_as_percent_of_their_mean_size": 66.7}, "RPBE against rev-vdW-DF2": {"on_each_member's_sign": {"agree": 1, "disagree": 0, "too_close_to_tell": 2}, "on_each_pair's_order": {"agree": 2, "disagree": 1}, "mean_difference": 0.157, "mean_absolute_difference_as_percent_of_the_mean_size": 280.6, "mean_absolute_difference_in_changes_between_members_as_percent_of_their_mean_size": 376.2}}}, {"quantity": "the barrier, as the rise from the reactants to the highest of them, the top and the products, in eV", "methods_and_checks": ["Plane-wave PAW DFT. rev-vdW-DF2 made the structures and vibrations, from starts that learned potentials proposed, and r²SCAN+rVV10, optB88-vdW and RPBE are single points on those structures. optB88-vdW is close kin to rev-vdW-DF2, so their agreement shows little, and RPBE has no dispersion, so it binds large fragments too weakly. A star marks what is adsorbed. Each fragment is alone in its cell on a clean face, where a film that grows is crowded and rough. Energies are electronic, with no zero-point energy unless they say so. Against 15 barriers of small molecules on Ru, Rh, Ir and NiAl, derived from measurements (three are those of functionals that match molecular beams, one of them RPBE), the mean absolute error was 0.41 eV (46% of the mean size) in rev-vdW-DF2, 0.50 (55%) in r²SCAN+rVV10, 0.35 (39%) in optB88-vdW and 0.16 (18%) in RPBE. On average rev-vdW-DF2 put the 7 from the gas 0.56 eV (77%) too low, the 5 splittings on the surface 0.29 eV (31%) too low and the 3 recombinations 0.28 eV (22%) too high. In rev-vdW-DF2, 29 differences between them of over 0.2 eV (0.87 on average) were 58% off, and 86% had the right sign. So rev-vdW-DF2 missed our pass mark (0.2 eV and 25%, with differences under 50% off and 85% right in sign). RPBE met it. Trends between faces are barely tested. No measured case had a halogen, a precursor or a large ligand, or was on Mo or a silicide. In all 26 whole reactions that were checked against tabulated enthalpies (of metal halides, carbonyls and RuO₄), all four methods put the way from the gaseous precursor to the film too far uphill, by a mean 1.6 to 1.9 eV a molecule (47% to 57% of the mean size). Their spread doesn't show this error, and how it's shared among the steps is unknown."], "members": [{"member": "Ru(0001)", "note": "The Ru–C distance is already 2.73 Å in the minimum before this saddle, which is past what counts as a bond. Ru(CO)2* has a ligand that touches its Ru only by another atom than the usual C, which is 2.55 Å away.", "r²SCAN+rVV10": 0.96, "optB88-vdW": 0.85, "RPBE": 0.99}, {"member": "Ru(10-11)", "rev-vdW-DF2": 0.58, "r²SCAN+rVV10": 0.64, "optB88-vdW": 0.52, "RPBE": 0.55}, {"member": "Ru(10-15)", "rev-vdW-DF2": 0.23, "r²SCAN+rVV10": 0.28, "optB88-vdW": 0.15, "RPBE": 0.0}]}]}